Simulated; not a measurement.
{"formula": "ZnCrSi4O10", "space_group": "P4/ncc", "property": "relaxed structure and formation energy", "method": {"name": "r²SCAN+U (U = 1 eV on Cr)", "program": "dft", "known_error": "On oxides and halides with a U in our tests, it missed measured formation enthalpies by 0.03 eV per atom and volumes by 1% on average. Its competing phases and elements may have used any of our builds. Put on one zero, their energies agreed within 0.13 meV per atom in nine of ten, but about one magnetic run in fifty ended in another state."}, "notes": ["A learned potential took the relaxation's first steps, and DFT finished it. No distortion of lower symmetry was looked for, except any that an order of spins or orbitals brings, so the crystal may be unstable against one.", "The hull is built from a list of measured and predicted phases of these elements, in the same method. Most of those were relaxed by a learned potential and then loosely by DFT, which in a few left the potential's cell as it was.", "The energies of the metals with a U, and of O₂, F₂ and Cl₂, each have a shift that is fitted to measured formation enthalpies.", "A label such as O1 counts that element's sites, in the structure's order.", "The formation energy is relative to hcp Zn, Cr's fitted energy, diamond Si and O₂'s fitted energy.", "In our tests on oxides, the gap in r²SCAN with a U missed measured ones by 0.5 eV on average, and was about as often too wide as too narrow.", "r²SCAN+U can choose the wrong magnetic order, or give one to a crystal that really has none."], "caution": "Some of these results are doubtful; see the notes after them.", "structure": {"origin_choice": 2, "cell": {"a": 7.224, "c": 14.762}, "sites": [["Zn", "4b", 0.75, 0.25, 0], ["Cr", "4c", 0.25, 0.25, 0.0676], ["Si", "16g", 0.0131, 0.5932, 0.1448], ["O", "8f", 0.5637, 0.4363, 0.25], ["O", "16g", 0.002, 0.187, 0.8741], ["O", "16g", 0.0206, 0.6667, 0.4255]], "relaxed_in": "r²SCAN+U (U = 1 eV on Cr)", "before_relaxation": {"source": "a calculated one from the Materials Project", "space_group": "P4/ncc", "origin_choice": 2, "cell": {"a": 7.345, "c": 14.942}, "sites": [["Zn", "4b", 0.75, 0.25, 0], ["Cr", "4c", 0.25, 0.25, 0.0689], ["Si", "16g", 0.0096, 0.5918, 0.1453], ["O", "8f", 0.5575, 0.4425, 0.25], ["O", "16g", 0.0032, 0.1897, 0.8737], ["O", "16g", 0.0207, 0.6639, 0.4244]]}}, "values": {"formation_energy_eV_per_atom": -2.747, "energy_above_hull_meV_per_atom": 88, "band_gap_eV": 3.34, "gap_is_direct": true, "least_direct_gap_eV": 3.34, "density_g_per_cm3": 3.36, "volume_Å3_per_atom": 12.04, "magnetic_order": "antiferromagnetic", "kind_of_order_is_decided_in_this_method": false, "net_moment_μB_per_formula_unit": 0.0, "dimensions_of_bonding": 3, "is_polar": false, "nearest_neighbours_Å": {"Si–O": 1.61, "Cr–O": 2.05, "Zn–O": 2.08}, "neighbours": {"Zn": "8 O (4 at 2.08 and 4 at 2.64 Å)", "Cr": "4 O at 2.05 Å [CrO₄ square]", "Si": "4 O (3 at 1.61 and 1 at 1.62 Å) [SiO₄ tetrahedron, angles 105 to 115°]", "O1": "2 Si at 1.61 Å (172° apart)", "O2": "2 Si at 1.61 and 1.62 Å (151° apart) and 1 Zn at 2.64 Å", "O3": "1 Si at 1.61 Å, 1 Cr at 2.05 Å and 1 Zn at 2.08 Å"}, "shortest_distances_of_other_pairs_Å": {"Zn–Si": 2.96, "Si–Si": 3.13, "Cr–Si": 3.22, "Zn–Cr": 3.75}, "lowest_mixture_of_other_formulas": [{"formula": "SiO2", "space_group": "P3_221", "share_of_atoms": 0.75, "formation_energy_eV_per_atom": -3.12, "structure_is_from": "the Materials Project"}, {"formula": "ZnCr2O4", "space_group": "Fd-3m", "share_of_atoms": 0.219, "formation_energy_eV_per_atom": -2.261, "structure_is_from": "the Materials Project"}, {"formula": "Zn", "share_of_atoms": 0.031}], "energy_above_that_mixture_meV_per_atom": 88}, "notes_on_the_results": {"notes": ["The lowest orders that were compared lie within 1 meV per magnetic atom of each other, so in this method the crystal would order only below about 10 K, if at all, unless other pairs of spins couple more strongly.", "Through its 8 O, Zn shares edges with 4 Si, and corners with 4 Cr and 4 Si. Through its 4 O, Cr shares corners with 4 Zn and 4 Si. Through its 4 O, Si shares an edge with 1 Zn, and corners with 1 Zn, 1 Cr and 3 Si (Si–O–Si 151 to 172°).", "No other structure of this formula was found to lie lower.", "The magnetic order is undecided, since the lowest states are too close to rank with confidence.", "The gap depends on the order: in r²SCAN+U and on the same k-points, another state, with a net moment of 2.0 μB per formula unit, has a gap that is 0.10 eV narrower.", "Occupations of the d shells' natural orbitals, out of 1 for each spin, with U = 1 eV on Cr: Cr, majority 0.99 × 2, 0.98, 0.93, 0.23 and minority 0.17, 0.06, 0.04, 0.03 × 2.", "The electrons with a U may settle in several states, and this is the lowest that a search found in this cell.", "The band gap is direct, at Γ. The valence bands are as high at M, to within 0.01 eV."]}, "run_times": {"relaxation_and_ground_state": ["The learned potential PET-OMat, first guess at the structure, which DFT may not use (64 atoms): 10 s on 4 vCPUs (AMD EPYC).", "r²SCAN+U single point, 16 runs (spin-polarised): from 18 s (64 atoms, 8 k-points, light settings) to 2.2 min (64 atoms, 75 k-points) on 16 vCPUs, summing to 9.8 min.", "r²SCAN+U single point, 5 runs (64 atoms, 8 k-points, spin-polarised, light settings): 32 to 81 s each on 4 vCPUs (Intel Xeon), summing to 5.2 min.", "r²SCAN+U search for the lowest filling of the orbitals, 2 runs (64 atoms, 4 k-points, spin-polarised, light settings): 44 s to 1.9 min each on 4 vCPUs (Intel Xeon).", "r²SCAN+U relaxation (64 atoms, 16 k-points, spin-polarised, 6 steps): 41 s on 16 vCPUs (Intel Xeon).", "r²SCAN+U single point with band energies, 2 runs (64 atoms, 75 k-points, spin-polarised): 86 s (bands at 10 k-points) and 2.9 min (bands at 16 k-points) on 16 vCPUs (Intel Xeon).", "Together these used 4.5 vCPU-hours."]}}